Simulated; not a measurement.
{"formula": "La2MgIn8", "space_group": "P4/mmm", "property": "surface energy and work function", "of": {"face": "(0 0 1)", "terminations": ["Mg, with 2 In at 1.60 Å beneath it as cut", "2 In, with LaIn at 2.26 Å beneath it as cut"]}, "method": {"name": "r²SCAN on a slab", "program": "dft", "known_error": "In our r²SCAN tests, work functions were 0.2 eV too low on average and up to 0.7 (37 faces of 16 crystals), and five elements' mean surface energies within 21% of measurement; compounds' are untested."}, "notes": ["The surface stress is rough: in our test on one face of a metal, it went from 0.8 to 1.9 N/m with the mesh and the thickness.", "The cut breaks 16.7 Mg–In (2.92 Å) and 8.4 In–In (3.20 Å) bonds per nm², for the two new faces together.", "The slab's two sides differ, so its energy and stress are their means, and any pair of numbers is in the order of the terminations.", "The slab is bare and stoichiometric. A learned potential (PET-OMat) chose its cut and starting positions, from which r²SCAN relaxed it, with its middle held. A reconstruction may have been missed, and no other thickness was tried."], "values": {"mean_surface_energy_J_per_m2": 0.82, "work_function_eV": [3.43, 4.04], "mean_tensile_surface_stress_averaged_over_directions_N_per_m": 1.7, "outer_atoms_move_out_from_slab_middle_A": [{"Mg": 0.07}, {"In": 0.04}]}, "structure": {"cell": {"a": 4.893, "c": 12.397}, "sites": [["La", "2g", 0, 0, 0.3113], ["Mg", "1a", 0, 0, 0], ["In", "2e", 0, 0.5, 0.5], ["In", "2h", 0.5, 0.5, 0.3111], ["In", "4i", 0, 0.5, 0.1289]], "relaxed_in": "r²SCAN", "starting_structure": "a calculated one from the Alexandria database", "slab": {"atoms": 11, "thickness_A": 12.4, "surface_cell": {"a": 4.89, "b": 4.89, "gamma": 90.0}}}, "ground_state": {"method": "r²SCAN", "program": "dft", "energy_above_hull_meV_per_atom": 25, "magnetic_order": "none"}, "notes_on_the_results": {"notes": ["Another cut of this face gives 0.79 J/m²."]}, "run_times": {"this_property": ["The learned potential PET-OMat, first guess at the structure, which DFT may not use (11 atoms): 9 s on 4 vCPUs (AMD EPYC).", "The learned potential PET-OMat, screening and relaxations of candidate slabs, 3 runs (at most 112 atoms): from 29 s (1 face) to 6.6 min (13 faces) on 16 vCPUs (AMD EPYC), summing to 7.7 min.", "r²SCAN relaxation in a fixed cell, 4 runs (cell with vacuum): from 14 s (11 atoms, 64 k-points, 4 steps) to 4.1 min (44 atoms, 18 k-points, 7 steps) on 16 vCPUs (Intel Xeon), summing to 6.4 min.", "r²SCAN single point, 7 runs: from 9 s (11 atoms, 864 k-points) to 2.1 min (11 atoms, 800 k-points) on 16 vCPUs, summing to 5.2 min.", "r²SCAN single point (11 atoms, 144 k-points, cell with vacuum): 41 s on 4 vCPUs (Intel Xeon).", "Together these used 5.2 vCPU-hours.", "These runs were for 4 cuts of its faces together."]}}